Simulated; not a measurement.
{"formula": "Ce2US5", "space_group": "Pnma", "property": "a calculation that gave no result", "of": {"calculation": "small strains"}, "method": {"name": "small strains, for the crystal as relaxed in r²SCAN", "program": "The DFT code for the ground state"}, "notes": ["The remaining notes are on the crystal's structure and ground state.", "r²SCAN leaves the 4f electron of trivalent Ce at the Fermi level, which can make an insulator a metal. A partly filled 4f shell has several states in r²SCAN, and a calculation can end in one that is up to 0.1 eV per atom above the lowest.", "A partly filled 5f shell has several states in r²SCAN, and a calculation can end in one that is up to 0.1 eV per atom above the lowest, with another gap and another ranking of the magnetic orders.", "The ground state's moments on uranium are the spins alone, without the orbital moments that spin–orbit coupling brings. The real moments on uranium, and their order, may be quite different, or they may vanish.", "r²SCAN puts the filled 5f levels of uranium too high and the empty ones too low, so the real gap may be much wider than r²SCAN's.", "With spin–orbit coupling a gap in r²SCAN is usually too narrow, so it needn't be nearer the real one than the gap without.", "r²SCAN can choose the wrong magnetic order, or give one to a crystal that really has none."], "structure": {"cell": {"a": 11.921, "b": 8.212, "c": 7.551}, "sites": [["Ce", "8d", 0.1759, 0.0004, 0.0267], ["U", "4c", 0.009, 0.25, 0.5707], ["S", "4c", 0.0005, 0.25, 0.9554], ["S", "4c", 0.1873, 0.25, 0.3342], ["S", "4c", 0.2856, 0.25, 0.8076], ["S", "8d", 0.0938, 0.5397, 0.6633]], "relaxed_in": "r²SCAN", "starting_structure": "a calculated one from the Materials Project"}, "ground_state": {"method": "r²SCAN", "program": "dft", "energy_above_hull_meV_per_atom": 0, "magnetic_order": "ferromagnetic"}, "notes_on_the_results": {"notes": ["A strained cell's electrons did not reach self-consistency."]}, "run_times": {"this_calculation": ["r²SCAN relaxation in a fixed cell for the elastic constants, with its SCF unconverged, 13 runs (32 atoms, 245 k-points, spin-polarised): 15 to 54 min each on 16 vCPUs, summing to 7.0 h."]}}